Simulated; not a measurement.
{"formula": "Y5Zn2In", "space_group": "I4/mcm", "property": "relaxed structure and formation energy", "method": {"name": "r²SCAN", "program": "dft", "known_error": "On alloys and other crystals with few anions or none in our tests, it missed measured formation enthalpies by 0.05 eV per atom and volumes by 1.5% on average. Its competing phases and elements may have used any of our builds. Put on one zero, their energies agreed within 0.13 meV per atom in nine of ten, but about one magnetic run in fifty ended in another state."}, "notes": ["A learned potential took the relaxation's first steps, and DFT finished it. No distortion of lower symmetry was looked for, except any that an order of spins or orbitals brings, so the crystal may be unstable against one.", "The hull is built from a list of measured and predicted phases of these elements, in the same method. Most of those were relaxed by a learned potential and then loosely by DFT, which in a few left the potential's cell as it was.", "In our tests the cohesive energies of 22 transition metals missed by 0.4 eV per atom on average, and a compound carries its elements' errors in proportion.", "The states at the Fermi level are averaged over about 0.1 eV.", "A label such as Y1 counts that element's sites, in the structure's order.", "The formation energy is relative to hcp Y (ferromagnetic in r²SCAN, unlike the real metal; the moments lower that metal by about 40 meV per Y atom), hcp Zn and tetragonal In.", "Our list of phases has no other structure of this formula, so none was compared."], "caution": "Some of these results are doubtful; see the notes after them.", "values": {"formation_energy_eV_per_atom": -0.374, "energy_above_hull_meV_per_atom": 13, "cohesive_energy_eV_per_atom": 3.62, "band_gap_eV": 0.0, "states_at_fermi_level_per_eV_per_atom": 0.91, "unenhanced_sommerfeld_coefficient_mJ_per_K2_per_mol_of_atoms": 2.14, "density_g_per_cm3": 5.37, "volume_Å3_per_atom": 26.7, "magnetic_order": "ferromagnetic", "kind_of_order_is_decided_in_this_method": false, "net_moment_μB_per_formula_unit": 0.96, "dimensions_of_bonding": 3, "is_polar": false, "nearest_neighbours_Å": {"Zn–Zn": 2.92, "Y–Zn": 3.02, "Y–In": 3.32}, "neighbours": {"Y1": "4 Zn at 3.15 Å, 2 In at 3.32 Å and 8 Y at 3.57 Å", "Y2": "3 Zn (2 at 3.02 and 1 at 3.06 Å), 2 In at 3.32 Å and 7 Y at 3.47 to 3.83 Å", "Zn": "1 Zn at 2.92 Å and 8 Y (4 at 3.02, 2 at 3.06 and 2 at 3.15 Å)", "In": "10 Y at 3.32 Å"}, "lowest_mixture_of_other_formulas": [{"formula": "Y2Zn", "space_group": "Pnma", "share_of_atoms": 0.562, "formation_energy_eV_per_atom": -0.273, "structure_is_from": "OQMD"}, {"formula": "Y3In2", "space_group": "I4/mcm", "share_of_atoms": 0.312, "formation_energy_eV_per_atom": -0.592, "structure_is_by_analogy": true}, {"formula": "YZn", "space_group": "Pm-3m", "share_of_atoms": 0.125, "formation_energy_eV_per_atom": -0.385, "structure_is_from": "the Materials Project"}], "energy_above_that_mixture_meV_per_atom": 13}, "structure": {"cell": {"a": 8.019, "c": 13.286}, "sites": [["Y", "4c", 0, 0, 0], ["Y", "16l", 0.1608, 0.6608, 0.1441], ["Zn", "8h", 0.3711, 0.8711, 0], ["In", "4a", 0, 0, 0.25]], "relaxed_in": "r²SCAN", "before_relaxation": {"source": "a calculated one from the Alexandria database", "space_group": "I4/mcm", "cell": {"a": 8.119, "c": 12.991}, "sites": [["Y", "4c", 0, 0, 0], ["Y", "16l", 0.1552, 0.6552, 0.1462], ["Zn", "8h", 0.3632, 0.8632, 0], ["In", "4a", 0, 0, 0.25]]}}, "notes_on_the_results": {"notes": ["The relaxed crystal is itself among the listed phases, one from Alexandria.", "The magnetic order is undecided, since a rougher run with opposed spins, which are slight within the atomic spheres, ended near or below parallel spins and wasn't followed up. DFT often gives a metal weak moments that the real one lacks, so this one's may not be real."]}, "run_times": {"relaxation_and_ground_state": ["The learned potential PET-MAD, first guess at the structure, which DFT may not use (16 atoms): 9 s on 4 vCPUs (Intel Xeon).", "r²SCAN single point, 6 runs (16 atoms): from 11 s (75 k-points, light settings) to 39 s (75 k-points, spin-polarised, light settings) on 4 vCPUs (AMD EPYC), summing to 2.9 min.", "r²SCAN single point, 5 runs (spin-polarised): from 15 s to 36 s (both of those: 16 atoms, 75 k-points, light settings) on 16 vCPUs (AMD EPYC), summing to 2.2 min.", "r²SCAN relaxation, 2 runs (16 atoms, 5×5×5 k-mesh, 5 steps): 18 s and 40 s (spin-polarised) on 16 vCPUs (AMD EPYC).", "r²SCAN single point with band energies (16 atoms, 200 k-points, bands at 59 k-points, spin-polarised): 42 s on 16 vCPUs (AMD EPYC).", "Together these used 73 vCPU-minutes."]}}